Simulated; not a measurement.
{"formula": "Cs2Rb3AgCl6", "space_group": "C2/m", "property": "refractive index and optical absorption", "method": {"name": "r²SCAN+rVV10 by independent particles, moved to HSE06's gap, without excitons, local fields, phonons or spin–orbit coupling", "program": "dft", "known_error": "In our tests on 54 crystals with direct gaps over 1.2 eV, it missed the refractive index measured below the gap by 3% on average, while Abbe numbers were about a quarter too high, and absorption near the edge was often only half the measured."}, "notes": ["The onsets rest on HSE06's gap, which is too narrow in such halides, and leave out excitons, which lower a real edge and so take back part of that error. In our tests on five, that gap lay from 1.5 eV under the measured edge of absorption to 0.3 above it.", "The remaining notes are on the crystal's structure and ground state.", "r²SCAN+rVV10 puts Cu's and Ag's filled d levels too high, so such a compound's gap is typically 1 to 2 eV too narrow, and can close."], "structure": {"cell": {"a": 8.131, "b": 13.894, "c": 7.906, "beta": 109.12}, "sites": [["Cs", "4g", 0, 0.1704, 0], ["Rb", "2c", 0, 0, 0.5], ["Rb", "4h", 0, 0.3341, 0.5], ["Ag", "2b", 0, 0.5, 0], ["Cl", "4i", 0.3148, 0, 0.201], ["Cl", "8j", 0.2481, 0.1595, 0.7336]], "relaxed_in": "r²SCAN+rVV10", "starting_structure": "a calculated one from the Alexandria database"}, "values": {"refractive_index_at_long_wavelengths": 1.6, "electronic_permittivity": 2.56, "refractive_index_at_589_nm": 1.62, "refractive_index_at_589_nm_by_polarisation": {"along b": 1.61, "at 54° from a": 1.61, "at 35° from c": 1.64}, "birefringence_at_long_wavelengths": 0.023, "birefringence_at_589_nm": 0.024, "abbe_number": 46, "onset_of_direct_absorption_at_1_per_μm_eV": 5.86, "onset_above_band_gap_eV": 1.17, "onset_of_direct_absorption_at_10_per_μm_eV": 6.37, "direct_absorption_at_589_nm_per_μm": 0, "efficiency_of_an_ideal_solar_cell_0.5_μm_thick_by_direct_absorption_percent": 0.0}, "ground_state": {"method": "r²SCAN+rVV10", "program": "dft", "energy_above_hull_meV_per_atom": 72, "magnetic_order": "none"}, "notes_on_the_results": {"notes": ["Every transition is moved up by 1.03 eV, which makes the least direct gap 4.73 eV, as in HSE06. The band gap in HSE06 is 4.69 eV, and without phonons nothing is absorbed between the two.", "The transition across r²SCAN+rVV10's least direct gap, at Γ, is forbidden or nearly so: its Kane energy 2|p|²/m is under 0.01 eV. The first transition at that point whose mean Kane energy is 1 eV or more lies 1.13 eV higher.", "Direct absorption that is under 1 per μm, but can still matter in a thick piece, begins at the least direct gap of 4.73 eV.", "The polarisations' onsets lie close together: their spread, from where one reaches 1 per μm to where all do, is 0.01 eV.", "Up to 12 eV, the mean ε₂, smoothed by 0.1 eV, has peaks of 1.1 at 6.9 eV, 2.6 at 7.9 eV, 2.5 at 8.8 eV and 2.9 at 11.2 eV."]}, "run_times": {"this_property": ["HSE06 single point with band energies (12 atoms, 18 k-points, bands at 5 k-points): 9 s on 16 vCPUs (AMD EPYC).", "r²SCAN+rVV10 single point with independent-particle optics (12 atoms, 36 k-points, 125 bands, k·p interpolation between the k-points): 1.7 min on 4 vCPUs (Intel Xeon).", "r²SCAN+rVV10 single point with independent-particle optics (12 atoms, 36 k-points, 1 k-point for the optics, 34 empty bands): 59 s on 4 vCPUs (Intel Xeon).", "Together these used 13 vCPU-minutes."]}}